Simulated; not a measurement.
{"formula": "TaNb2W3", "space_group": "P4/mmm", "property": "electric field gradients and quadrupole couplings", "method": {"name": "r²SCAN", "program": "dft", "known_error": "In our tests on 74 crystals, 83 quadrupole couplings of various elements lay typically 10% from the measured ones, and within 25% four times in five, though small ones can be far off."}, "notes": ["Spin–orbit coupling is left out, which can move the gradients at and beside Ta and W. In our tests it moved some heavy elements' by next to nothing, and Bi's in Bi₂Se₃ by over half."], "caution": "Some of these results are doubtful; see the notes after them.", "structure": {"cell": {"a": 3.227, "c": 9.683}, "sites": [["Ta", "1a", 0, 0, 0], ["Nb", "2g", 0, 0, 0.3331], ["W", "1d", 0.5, 0.5, 0.5], ["W", "2h", 0.5, 0.5, 0.1669]], "relaxed_in": "r²SCAN", "starting_structure": "a calculated one from the Alexandria database"}, "values": {"sites": null}, "ground_state": {"method": "r²SCAN", "program": "dft", "energy_above_hull_meV_per_atom": 23, "magnetic_order": "none"}, "notes_on_the_results": {"notes": ["The gradients are for atoms at rest. Vzz is the tensor's principal value of largest size, in 10²¹ V/m², and η its asymmetry. C_Q is the size of eQVzz/h, for ⁹³Nb, which has spin 9/2 and Q = −320 mb (Stone, IAEA, INDC(NDS)-0833, 2021). A site's number counts its element's sites in the structure's order. None is given as a value, since a gradient at Nb didn't settle.", "The gradient at Nb didn't settle, since its Vzz of about −0.05 changes by 0.20 on a coarser mesh of k-points.", "Vzz at other sites: Ta −0.28, W1 −0.64, W2 +0.57. Vzz at Ta is unsure, since it changes much with the k-points.", "At another element's site that isn't called unsure, a coarser mesh of k-points may change the gradient by up to a quarter, or by 0.04 × 10²¹ V/m² where it is small."]}, "run_times": {"this_property": ["r²SCAN single point with electric field gradients (6 atoms, 3,888 k-points): 10 s on 16 vCPUs (AMD EPYC).", "r²SCAN single point with electric field gradients (6 atoms, 1,960 k-points): 19 s on 4 vCPUs (AMD EPYC).", "Together these used 3.9 vCPU-minutes."]}}